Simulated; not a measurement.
{"formula": "MgRuSi", "space_group": "I4mm", "property": "Bader charges", "method": {"name": "r²SCAN, with Bader's analysis of the density", "program": "our DFT code", "known_error": "In our tests on over 100 crystals, our DFT code's and VASP's mean charges of an element differed by 0.01 e in the median, and by about 0.3 e at most, in perchlorates, where our DFT code's match a calculation with all the electrons."}, "notes": ["A Bader charge is not an oxidation state: in a salt it's usually smaller, and in an alloy it also counts how the atoms share the space.", "Our own script averages the atoms' charges, and gives any maximum of the density on a bond between two like atoms of a non-metal or metalloid to those atoms.", "Electrons between the atoms, as in an electride, count as an atom's unless the density has a maximum there."], "caution": "The crystal's structure or ground state is in some doubt; see the notes after the results.", "values": {"mean_charges_e": {"Mg": 1.6, "Ru": -1.56, "Si": -0.04}, "mean_basin_volumes_Å3": {"Mg": 5.4, "Ru": 22.2, "Si": 16.1}}, "structure": {"cell": {"a": 3.081, "c": 9.199}, "sites": [["Mg", "2a", 0, 0, 0], ["Ru", "2a", 0, 0, 0.3091], ["Si", "2a", 0, 0, 0.6937]], "relaxed_in": "r²SCAN", "starting_structure": "a calculated one from the Open Quantum Materials Database"}, "ground_state": {"method": "r²SCAN", "program": "our DFT code", "energy_above_hull_meV_per_atom": 43, "magnetic_order": "none"}, "notes_on_the_results": {"notes": ["The remaining notes are on the crystal's structure and ground state.", "The crystal lies 43 meV per atom above another structure of this formula, one from OQMD in space group Pnma."]}, "run_times": {"this_property": ["Our DFT code, r²SCAN single point with Bader charges (3 atoms, 4,500 k-points): 23 s on 4 vCPUs (Intel Xeon)."]}}